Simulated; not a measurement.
{"formula": "K2PdH4", "space_group": "I4/mmm", "property": "relaxed structure and formation energy", "method": {"name": "r²SCAN", "program": "dft", "known_error": "On compounds other than oxides and halides in our tests, it missed measured formation enthalpies by 0.06 eV per atom and volumes by 1.6% on average. Its competing phases and elements may have used one too. Put on one zero, their energies agreed within 0.13 meV per atom in nine of ten, but about one magnetic run in fifty ended in another state."}, "notes": ["A learned potential took the relaxation's first steps, and DFT finished it. No distortion of lower symmetry was looked for, except any that an order of spins or orbitals brings, so the crystal may be unstable against one.", "The hull is built from a list of measured and predicted phases of these elements, in the same method. Most of those were relaxed by a learned potential and then loosely by DFT, which in a few left the potential's cell as it was.", "In our tests the cohesive energies of 22 transition metals missed by 0.4 eV per atom on average, and a compound carries its elements' errors in proportion.", "The formation energy leaves out zero-point energy, which matters with so much hydrogen.", "The formation energy is relative to bcc K, fcc Pd (ferromagnetic in r²SCAN, unlike the real metal; the moments lower it by about 10 meV per atom) and H₂ molecules.", "The gap in r²SCAN is typically 20 to 30% too narrow, by our tests."], "values": {"formation_energy_eV_per_atom": -0.357, "energy_above_hull_meV_per_atom": 0, "cohesive_energy_eV_per_atom": 2.52, "band_gap_eV": 3.04, "gap_is_direct": true, "least_direct_gap_eV": 3.04, "density_g_per_cm3": 2.42, "volume_Å3_per_atom": 18.5, "magnetic_order": "none", "dimensions_of_bonding": 3, "is_polar": false, "nearest_neighbours_Å": {"Pd–H": 1.65, "K–H": 2.84}, "neighbours": {"K": "8 H at 2.84 Å", "Pd": "4 H at 1.65 Å [PdH₄ square]", "H": "1 Pd at 1.65 Å and 4 K at 2.84 Å"}, "shortest_distances_of_other_pairs_Å": {"K–Pd": 3.48, "K–K": 3.81}, "lowest_mixture_of_other_formulas": [{"formula": "K3PdH5", "space_group": "P4/mbm", "share_of_atoms": 0.514, "formation_energy_eV_per_atom": -0.342, "structure_is_from": "the Materials Project"}, {"formula": "K2PdH6", "space_group": "Fm-3m", "share_of_atoms": 0.257, "formation_energy_eV_per_atom": -0.295, "structure_is_by_analogy": true}, {"formula": "KPdH2", "space_group": "Cmcm", "share_of_atoms": 0.229, "formation_energy_eV_per_atom": -0.31, "structure_is_from": "Alexandria"}], "energy_above_that_mixture_meV_per_atom": -34}, "structure": {"cell": {"a": 5.833, "c": 7.614}, "sites": [["K", "4d", 0, 0.5, 0.25], ["Pd", "2a", 0, 0, 0], ["H", "8h", 0.1996, 0.1996, 0]], "relaxed_in": "r²SCAN", "before_relaxation": {"source": "a calculated one from the Materials Project", "space_group": "I4/mmm", "cell": {"a": 5.833, "c": 7.588}, "sites": [["K", "4d", 0, 0.5, 0.25], ["Pd", "2a", 0, 0, 0], ["H", "8h", 0.1998, 0.1998, 0]]}}, "notes_on_the_results": {"notes": ["Another structure of this formula, one built by analogy with a form of K₂PtH₄, in space group P4_2/mnm, lies 1 meV per atom above the crystal, which counts as a tie, and has nearly the same volume.", "The relaxed crystal is itself among the listed phases, one from the Materials Project, and the Materials Project or the COD lists a sample in its space group.", "No moments survive from a start with parallel spins.", "The band gap is direct, at the zone-boundary point k = (0, 0, 1). Here k is in the reciprocal axes of the conventional cell."]}, "run_times": {"relaxation_and_ground_state": ["r²SCAN single point, 2 runs (7 atoms): 6 s (75 k-points, spin-polarised) and 6 s (7×7×7 k-mesh) on 4 vCPUs (AMD EPYC).", "r²SCAN relaxation (7 atoms, 75 k-points, 4 steps): 5 s on 4 vCPUs (AMD EPYC).", "r²SCAN single point with band energies, 2 runs (7 atoms, 75 k-points): 5 s (bands at 16 k-points) and 7 s (bands at 58 k-points) on 4 vCPUs (AMD EPYC).", "Together these used 1.9 vCPU-minutes."]}}